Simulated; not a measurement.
{"material": "amorphous Ge₄₄S₂₃Te₂₂Se₁₁", "family": "selector and phase-change alloys", "design": {"base": "Ge", "second": "Te", "second_percent": 22, "third": "S", "third_percent": 23, "fourth": "Se", "fourth_percent": 11}, "nominal_atomic_percent": {"Ge": 44.0, "S": 23.0, "Se": 11.0, "Te": 22.0}, "method": "One cell of this glass, which learned potentials quenched from the melt and DFT then relaxed. One cell's values scatter about the glass's. The melts were cooled under a load, which was chosen to bring six trial glasses near their measured densities. So fast a quench leaves more disorder than a real glass has, and the composition may really crystallise or unmix. The cells were relaxed in r²SCAN+rVV10 at one k-point, without spin, first by VASP and then more tightly by our DFT code, which moved this cell's atoms by up to 0.46 Å. The density, the neighbours, the spectrum and HSE06's levels are our DFT code's, of the cells as it left them. The moduli, the formation energy and any dielectric constant are VASP's, of the cells as VASP had left them. A cell counts as relaxed if no force is over 0.15 eV/Å. A learned potential proposes how the ions follow a strain or a field, and directions in which it slides are pinned. That can leave one cell's modulus a fifth too high. The moduli are Voigt's averages, an upper bound. Neighbours are counted within 0.4 Å of the sum of their covalent radii but not across four-membered rings, and their means are over the atoms. The mean bond length averages each kind of bond's median. The formation energy is from the elements' crystals and molecules, whose runs had their own cutoff and k-meshes, with no correction. The electrons' responses are plain r²SCAN's. The spectrum is our DFT code's, of independent electrons on a 2×2×2 mesh, with the empty bands raised by HSE06's shift. Tauc's line is fitted where α is 100,000 to 400,000 per cm. The index is at 1550 nm, from that spectrum alone. The index leaves out the defects' absorption, below the Tauc gap or under 0.25 eV in r²SCAN. From that cut up to the foot of the range of Tauc's fit, or to 0.2 eV above the cut if that is higher, ε₂ is capped by a curve of Tauc's form, (1 − cut/E)², which is scaled to meet the spectrum there, so that ε₂ falls to zero with no step. That shape is a choice. The cut, and the share of ε₂ that the cap keeps, are the whole glass's. A nearly gapless cell's index can be a fifth from the others'. In plain r²SCAN this cell's gap is 0.59 eV at Γ, but 0.36 eV on the spectrum's mesh, so a gap at Γ overstates its band gap.", "check_against_measurements": {"summary": "Against measurements on chalcogenide films and glasses, this method's mean error, and its root-mean-square error in a change, were: density 3% low and 4% (32 cases, and 1 with no value); Young's modulus 14% low and 20% (32 cases); index 7% high and 11% (18 cases); dielectric constant κ 4% high and 24% (8 cases, and 2 with no value); Tauc gap 22% low and 29% (27 cases). Over amorphous materials of all sorts, they were 1% high and 2% for 50 bond lengths, and 1% high and 13% for 53 coordination numbers. Between like materials the Tauc gap did no better than predicting no change. There were too few cases to judge dielectric constant κ. No formation energy or thermal conductivity was compared. The check didn't have the cap on the spectrum, or our DFT code's relaxation, spectra and levels, so the errors with those are untested.", "properties": {"density": {"bar": "met", "least_change_taken_as_resolved": "10%"}, "Young's modulus": {"bar": "missed, with an error in a change of 20%, against a bar of 13% and 44% for predicting no change", "least_change_taken_as_resolved": "22%"}, "refractive index": {"bar": "missed, with an error in a change of 11%, against a bar of 3.5% and 22% for predicting no change", "least_change_taken_as_resolved": "13%"}, "mean bond length": {"bar": "missed, with an error in a change of 2.7% among films, against a bar of 2% and 22% for predicting no change", "least_change_taken_as_resolved": "4%"}, "mean coordination number": {"bar": "missed, with an error in a change of 13% (15% among films), against a bar of 10% and 69% for predicting no change", "least_change_taken_as_resolved": "17%"}}, "failed": {"Tauc gap, between like materials": "an error in a change of 29%, against a bar of 9% and 24% for predicting no change"}}, "atoms_in_the_cell": {"Ge": 44, "S": 23, "Se": 11, "Te": 22}, "density_g_per_cm3": 4.596, "youngs_modulus_gpa": null, "mean_coordination": 2.88, "mean_bond_length_angstrom": 2.499, "formation_energy_ev_per_atom": -0.085, "refractive_index": 3.659, "tauc_gap_ev": 0.663, "bulk_modulus_gpa": null, "shear_modulus_gpa": null, "hse06_gap_between_levels_at_gamma_ev": 0.91, "failures": ["It gave no response to a field. As VASP had left it, its gap in r²SCAN is under 0.25 eV, which is too narrow for a finite field."], "structure_from_the_learned_potential": {"cubic_cell_side_angstrom": 14.017, "positions_angstrom": {"Ge": [[1.473, 1.545, 7.299], [4.21, 4.134, 10.7], [6.925, 4.872, 2.454], [13.936, 6.408, 0.278], [8.404, 11.371, 8.386], [11.308, 8.889, 2.46], [0.514, 6.746, 8.856], [1.097, 5.329, 5.523], [5.479, 0.705, 8.834], [2.047, 13.625, 10.452], [11.689, 9.329, 9.04], [3.469, 8.507, 5.287], [0.63, 12.701, 3.92], [9.186, 3.014, 5.916], [11.528, 2.488, 2.868], [13.519, 2.208, 5.736], [9.351, 13.956, 11.287], [5.82, 3.119, 7.979], [10.737, 6.504, 10.32], [7.995, 3.612, 9.237], [11.867, 5.02, 11.899], [6.064, 2.096, 13.384], [10.041, 6.374, 5.103], [5.522, 2.808, 1.745], [1.993, 10.562, 8.836], [12.168, 3.227, 0.451], [5.762, 12.276, 0.859], [6.923, 7.564, 9.531], [3.627, 6.756, 8.478], [8.554, 9.921, 1.762], [6.914, 13.428, 10.541], [11.274, 2.674, 8.663], [2.871, 4.403, 7.068], [13.382, 9.538, 13.523], [7.197, 8.357, 5.633], [2.741, 9.653, 1.121], [3.812, 5.823, 0.286], [8.572, 0.415, 1.561], [0.002, 9.064, 4.798], [0.652, 12.078, 7.445], [6.313, 8.586, 1.962], [3.364, 5.013, 2.594], [0.917, 3.583, 12.274], [1.152, 12.821, 0.259]], "S": [[3.377, 1.227, 9.625], [1.476, 10.745, 13.367], [5.125, 5.669, 3.739], [8.171, 7.294, 3.943], [9.284, 1.725, 9.567], [13.969, 5.884, 11.894], [0.759, 7.368, 6.54], [9.639, 4.186, 4.124], [0.365, 3.916, 0.602], [3.354, 2.778, 2.348], [1.814, 13.366, 6.017], [10.327, 0.464, 2.907], [2.013, 10.196, 4.786], [6.798, 11.233, 9.954], [3.299, 4.069, 12.923], [10.672, 8.536, 11.11], [1.486, 5.964, 3.336], [10.059, 8.676, 0.618], [9.691, 4.323, 7.692], [13.033, 4.397, 5.455], [3.17, 11.725, 10.362], [3.138, 2.4, 5.997], [6.265, 3.219, 11.425]], "Se": [[11.988, 6.682, 8.294], [4.782, 6.651, 10.688], [13.451, 9.784, 1.993], [11.05, 5.394, 0.06], [1.534, 0.499, 12.589], [2.31, 7.513, 13.603], [6.888, 2.535, 5.855], [8.427, 5.678, 10.569], [9.992, 10.514, 3.596], [13.975, 13.502, 9.271], [11.797, 6.799, 3.416]], "Te": [[5.2, 13.705, 12.594], [12.692, 13.289, 0.893], [11.083, 1.131, 6.35], [5.14, 9.851, 13.79], [4.092, 9.381, 7.893], [12.65, 11.0, 6.327], [7.831, 13.117, 6.552], [12.008, 11.714, 12.756], [10.579, 12.25, 9.444], [5.654, 10.099, 4.49], [0.221, 9.297, 10.237], [8.457, 12.147, 0.195], [0.957, 3.898, 8.901], [6.365, 6.209, 0.073], [0.073, 1.388, 3.305], [9.096, 9.071, 7.336], [8.66, 2.215, 13.744], [2.847, 12.946, 2.181], [6.361, 0.627, 2.912], [12.13, 2.445, 11.862], [5.126, 13.094, 6.811], [6.152, 6.391, 7.162]]}}, "structure_relaxed_by_dft": {"cubic_cell_side_angstrom": 14.009, "positions_angstrom": {"Ge": [[1.801, 1.542, 7.45], [4.248, 4.027, 10.678], [6.966, 4.802, 2.385], [13.864, 6.444, 0.335], [8.369, 11.325, 8.348], [11.197, 8.87, 2.461], [0.378, 6.824, 8.978], [1.069, 5.561, 5.485], [5.493, 0.672, 8.832], [2.062, 13.602, 10.472], [11.591, 9.498, 9.016], [3.476, 8.461, 5.15], [0.667, 12.616, 3.858], [9.308, 3.062, 6.001], [11.497, 2.23, 3.113], [13.872, 2.261, 5.715], [9.393, 13.947, 11.232], [5.706, 3.11, 7.961], [10.722, 6.66, 10.41], [8.019, 3.575, 9.285], [11.79, 5.117, 11.983], [6.039, 2.039, 13.416], [9.929, 6.391, 5.122], [5.511, 2.732, 1.804], [1.955, 10.579, 8.789], [12.076, 3.205, 0.59], [5.749, 12.189, 0.777], [7.058, 7.567, 9.383], [3.954, 6.624, 8.256], [8.378, 9.826, 1.756], [6.937, 13.385, 10.534], [11.308, 2.51, 8.764], [2.564, 4.674, 7.232], [13.241, 9.493, 13.484], [7.183, 8.393, 5.531], [2.767, 9.691, 1.098], [3.791, 5.82, 0.281], [8.497, 0.264, 1.653], [13.95, 9.069, 4.73], [0.736, 12.134, 7.309], [6.063, 8.541, 1.818], [3.437, 5.014, 2.602], [0.881, 3.623, 12.372], [1.085, 12.748, 0.227]], "S": [[3.447, 1.237, 9.791], [1.378, 10.674, 13.35], [5.222, 5.655, 3.709], [8.151, 7.321, 3.856], [9.23, 1.546, 9.419], [13.933, 5.902, 11.933], [0.679, 7.506, 6.582], [9.656, 4.205, 4.17], [0.303, 3.951, 0.691], [3.336, 2.774, 2.429], [1.905, 13.316, 5.836], [10.187, 0.27, 3.064], [2.016, 10.112, 4.604], [6.792, 11.18, 9.938], [3.266, 4.084, 12.904], [10.598, 8.74, 11.088], [1.652, 6.176, 3.376], [9.913, 8.557, 0.66], [9.856, 4.279, 7.818], [13.17, 4.413, 5.327], [3.176, 11.696, 10.326], [3.6, 2.922, 6.328], [6.326, 3.23, 11.514]], "Se": [[11.945, 6.705, 8.361], [4.734, 6.561, 10.528], [13.337, 9.755, 1.955], [11.021, 5.439, 0.181], [1.462, 0.455, 12.586], [2.288, 7.496, 13.616], [7.003, 2.582, 5.905], [8.465, 5.79, 10.596], [9.865, 10.507, 3.562], [0.057, 13.625, 9.134], [11.763, 6.847, 3.522]], "Te": [[5.186, 13.645, 12.579], [12.611, 13.226, 0.845], [11.344, 1.256, 6.204], [5.073, 9.858, 13.562], [4.047, 9.27, 7.849], [12.683, 11.052, 6.26], [7.766, 13.061, 6.54], [12.05, 11.763, 12.602], [10.587, 12.264, 9.344], [5.588, 10.138, 4.46], [0.111, 9.417, 10.191], [8.443, 12.048, 0.179], [0.84, 3.819, 8.971], [6.352, 6.211, 0.02], [0.133, 1.297, 3.265], [9.098, 8.98, 7.326], [8.632, 2.108, 13.878], [2.857, 12.853, 2.095], [6.27, 0.49, 2.974], [11.951, 2.518, 11.88], [5.047, 13.035, 6.848], [6.334, 6.263, 7.036]]}}, "structure_as_vasp_had_left_it": {"cubic_cell_side_angstrom": 14.008, "positions_angstrom": {"Ge": [[1.681, 1.46, 7.331], [4.236, 4.117, 10.675], [6.947, 4.853, 2.426], [13.875, 6.408, 0.223], [8.35, 11.337, 8.438], [11.264, 8.829, 2.421], [0.536, 6.727, 8.833], [1.129, 5.44, 5.406], [5.413, 0.696, 8.876], [2.003, 13.673, 10.519], [11.681, 9.406, 9.077], [3.432, 8.456, 5.248], [0.594, 12.581, 3.879], [9.251, 3.008, 5.947], [11.544, 2.414, 2.962], [13.752, 2.222, 5.69], [9.358, 0.025, 11.257], [5.694, 3.108, 7.921], [10.759, 6.534, 10.294], [7.961, 3.607, 9.209], [11.854, 4.989, 11.843], [6.06, 2.097, 13.426], [10.014, 6.356, 5.099], [5.515, 2.77, 1.816], [1.971, 10.635, 8.849], [12.128, 3.158, 0.47], [5.796, 12.253, 0.819], [6.995, 7.55, 9.475], [3.738, 6.772, 8.399], [8.465, 9.902, 1.82], [6.909, 13.427, 10.561], [11.284, 2.72, 8.752], [2.709, 4.506, 7.113], [13.323, 9.467, 13.434], [7.201, 8.368, 5.614], [2.763, 9.685, 1.138], [3.811, 5.848, 0.244], [8.525, 0.367, 1.703], [13.923, 9.066, 4.732], [0.651, 12.134, 7.42], [6.197, 8.573, 1.953], [3.408, 5.039, 2.545], [0.931, 3.563, 12.282], [1.082, 12.751, 0.275]], "S": [[3.374, 1.314, 9.813], [1.438, 10.702, 13.355], [5.159, 5.689, 3.716], [8.172, 7.318, 3.917], [9.221, 1.67, 9.442], [13.98, 5.839, 11.829], [0.747, 7.418, 6.495], [9.638, 4.17, 4.13], [0.342, 3.9, 0.599], [3.327, 2.793, 2.37], [1.814, 13.304, 5.901], [10.217, 0.463, 3.124], [1.989, 10.108, 4.626], [6.762, 11.208, 10.026], [3.293, 4.085, 12.887], [10.678, 8.557, 11.129], [1.587, 6.141, 3.284], [9.917, 8.591, 0.653], [9.7, 4.351, 7.708], [13.142, 4.381, 5.27], [3.169, 11.793, 10.375], [3.365, 2.618, 6.078], [6.297, 3.219, 11.477]], "Se": [[12.028, 6.737, 8.262], [4.774, 6.67, 10.643], [13.429, 9.664, 1.925], [11.058, 5.378, 0.028], [1.503, 0.497, 12.681], [2.312, 7.524, 13.565], [6.92, 2.553, 5.854], [8.463, 5.695, 10.575], [10.026, 10.5, 3.588], [13.962, 13.586, 9.26], [11.779, 6.752, 3.396]], "Te": [[5.189, 13.691, 12.622], [12.59, 13.164, 0.896], [11.285, 1.22, 6.408], [5.14, 9.876, 13.692], [4.079, 9.43, 7.874], [12.645, 11.001, 6.338], [7.72, 13.08, 6.629], [12.072, 11.729, 12.617], [10.549, 12.274, 9.447], [5.6, 10.094, 4.471], [0.23, 9.299, 10.231], [8.503, 12.139, 0.236], [0.814, 3.867, 8.834], [6.375, 6.193, 0.027], [0.09, 1.275, 3.252], [9.119, 9.039, 7.355], [8.651, 2.205, 13.914], [2.838, 12.826, 2.168], [6.248, 0.501, 2.982], [12.054, 2.389, 11.819], [5.0, 13.047, 6.895], [6.206, 6.338, 7.116]]}}, "notes_on_the_results": {"why_null": "Values of youngs_modulus_gpa, bulk_modulus_gpa and shear_modulus_gpa that aren't known to be sound are left out."}, "run_times": ["melt and quench on a learned NEP in LAMMPS, and an anneal on PET-MAD-S 1.6, 6 runs (100 atoms): 1,061 to 1,285 s each on 4 vCPUs (AMD EPYC).", "r²SCAN+rVV10 relaxation in our DFT code, 6 runs (100 atoms): 88 to 217 s each on 8 vCPUs (AMD EPYC, Intel Xeon).", "r²SCAN optical spectrum and HSE06 levels in our DFT code, 6 runs (100 atoms): 128 to 217 s each on 16 vCPUs (AMD EPYC, Intel Xeon)."]}